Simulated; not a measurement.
{"formula": "Ho2SiO5", "space_group": "P2_1/c", "property": "shifts of the vibrations at Γ with pressure", "method": {"name": "harmonic modes at Γ, from force constants by perturbation theory in r²SCAN, in cells with 2% less and more volume, with the shape and atoms relaxed", "program": "Our DFT code, with our own scripts for the modes and their slopes", "known_error": "In our tests on 14 insulators without moments, half of 62 measured slopes, all under 10 cm⁻¹ per GPa, were met within 0.4, and nine in ten within 1.1."}, "notes": ["A Grüneisen parameter is −d ln ν/d ln V, and a slope is that times the frequency over the bulk modulus, both at zero pressure and 0 K.", "In our tests, two codes' Grüneisen parameters differed by up to 0.15 for lines above 170 cm⁻¹, and mostly by up to 0.4 for those from 90 to 150, and none under 90 was compared. For a line near 90 cm⁻¹ that pressure softens fast, they were −5.9 and −4.4.", "Polar modes are taken at their transverse frequencies.", "The cell's angles change too, so the axes' changes needn't add up to the volume's.", "Our tests of these vibrations against measurement had no crystal with a partly filled 4f shell in the core.", "The remaining notes are on the crystal's structure and ground state.", "A real form can lie above another if it is made at high pressure or temperature. DFT can also misrank two forms, as r²SCAN puts rutile above anatase, and hcp Co above bcc.", "Ho is calculated as trivalent, with its 4f electrons held in the core, so their moment and levels are left out. Its PAW file is pslibrary's, regenerated with an added f projector that was set by agreement with VASP.", "The gap in r²SCAN is usually too narrow, but the 4f levels that are left out, above all Pr's and Tb's, can really lie inside a wide gap, and make the real one narrower still."], "caution": "The crystal's structure or ground state is in some doubt; see the notes after the results.", "structure": {"cell": {"a": 9.008, "b": 6.806, "c": 6.653, "beta": 105.77}, "sites": [["Ho", "4e", 0.0286, 0.125, 0.232], ["Ho", "4e", 0.3745, 0.139, 0.0573], ["Si", "4e", 0.2993, 0.5893, 0.0259], ["O", "4e", 0.1141, 0.1184, 0.9391], ["O", "4e", 0.1142, 0.6357, 0.9908], ["O", "4e", 0.2916, 0.0716, 0.3372], ["O", "4e", 0.3749, 0.0508, 0.7248], ["O", "4e", 0.3953, 0.7153, 0.5187]], "relaxed_in": "r²SCAN", "starting_structure": "a measured one from the Crystallography Open Database"}, "values": {"highest_mode_slope_cm-1_per_GPa": 7.4, "highest_mode_gruneisen_parameter": 1.07, "least_gruneisen_parameter_of_modes_from_50_cm-1": -3.0, "modes": [{"frequency_cm-1": 69, "symmetry": "Bg", "allowed_in": "Raman", "gruneisen_parameter": -3.0, "slope_cm-1_per_GPa": -1.4, "kinetic_energy_and_motion": "Ho 53%, O 39%"}, {"frequency_cm-1": 72, "symmetry": "Ag", "allowed_in": "Raman", "gruneisen_parameter": -1.2, "slope_cm-1_per_GPa": -0.6, "kinetic_energy_and_motion": "Ho 81%, O 15%"}, {"frequency_cm-1": 89, "symmetry": "Au", "allowed_in": "infrared", "gruneisen_parameter": 2.1, "slope_cm-1_per_GPa": 1.2, "kinetic_energy_and_motion": "Ho 93%"}, {"frequency_cm-1": 89, "symmetry": "Ag", "allowed_in": "Raman", "gruneisen_parameter": 0.5, "slope_cm-1_per_GPa": 0.3, "kinetic_energy_and_motion": "Ho 88%"}, {"frequency_cm-1": 93, "symmetry": "Bu", "allowed_in": "infrared", "gruneisen_parameter": 2.1, "slope_cm-1_per_GPa": 1.3, "kinetic_energy_and_motion": "Ho 92%"}, {"frequency_cm-1": 97, "symmetry": "Au", "allowed_in": "infrared", "gruneisen_parameter": 1.3, "slope_cm-1_per_GPa": 0.8, "kinetic_energy_and_motion": "Ho 93%"}, {"frequency_cm-1": 100, "symmetry": "Ag", "allowed_in": "Raman", "gruneisen_parameter": 2.4, "slope_cm-1_per_GPa": 1.6, "kinetic_energy_and_motion": "Ho 93%"}, {"frequency_cm-1": 101, "symmetry": "Bg", "allowed_in": "Raman", "gruneisen_parameter": 2.7, "slope_cm-1_per_GPa": 1.8, "kinetic_energy_and_motion": "Ho 90%"}, {"frequency_cm-1": 106, "symmetry": "Bg", "allowed_in": "Raman", "gruneisen_parameter": 3.8, "slope_cm-1_per_GPa": 2.6, "kinetic_energy_and_motion": "Ho 88%"}, {"frequency_cm-1": 111, "symmetry": "Bu", "allowed_in": "infrared", "gruneisen_parameter": 1.8, "slope_cm-1_per_GPa": 1.3, "kinetic_energy_and_motion": "Ho 96%"}, {"frequency_cm-1": 115, "symmetry": "Ag", "allowed_in": "Raman", "gruneisen_parameter": 1.9, "slope_cm-1_per_GPa": 1.4, "kinetic_energy_and_motion": "Ho 99%"}, {"frequency_cm-1": 117, "symmetry": "Au", "allowed_in": "infrared", "gruneisen_parameter": 0.7, "slope_cm-1_per_GPa": 0.5, "kinetic_energy_and_motion": "Ho 93%"}, {"frequency_cm-1": 125, "symmetry": "Au", "allowed_in": "infrared", "gruneisen_parameter": 0.2, "slope_cm-1_per_GPa": 0.2, "kinetic_energy_and_motion": "Ho 76%, O 22%"}, {"frequency_cm-1": 132, "symmetry": "Bg", "allowed_in": "Raman", "gruneisen_parameter": 0.6, "slope_cm-1_per_GPa": 0.5, "kinetic_energy_and_motion": "O 52%, Ho 36%"}, {"frequency_cm-1": 135, "symmetry": "Au", "allowed_in": "infrared", "gruneisen_parameter": 2.9, "slope_cm-1_per_GPa": 2.5, "kinetic_energy_and_motion": "Ho 69%, O 29%"}, {"frequency_cm-1": 138, "symmetry": "Ag", "allowed_in": "Raman", "gruneisen_parameter": 1.8, "slope_cm-1_per_GPa": 1.6, "kinetic_energy_and_motion": "Ho 57%, O 40%"}, {"frequency_cm-1": 142, "symmetry": "Ag", "allowed_in": "Raman", "gruneisen_parameter": 0.7, "slope_cm-1_per_GPa": 0.7, "kinetic_energy_and_motion": "Ho 96%"}, {"frequency_cm-1": 155, "symmetry": "Bg", "allowed_in": "Raman", "gruneisen_parameter": 0.8, "slope_cm-1_per_GPa": 0.8, "kinetic_energy_and_motion": "Ho 72%, O 24%"}, {"frequency_cm-1": 166, "symmetry": "Bu", "allowed_in": "infrared", "gruneisen_parameter": 1.5, "slope_cm-1_per_GPa": 1.7, "kinetic_energy_and_motion": "Ho 82%"}, {"frequency_cm-1": 183, "symmetry": "Au", "allowed_in": "infrared", "gruneisen_parameter": 1.09, "slope_cm-1_per_GPa": 1.3, "kinetic_energy_and_motion": "Ho 50%, O 47%"}, {"frequency_cm-1": 183, "symmetry": "Bg", "allowed_in": "Raman", "gruneisen_parameter": 1.15, "slope_cm-1_per_GPa": 1.4, "kinetic_energy_and_motion": "Ho 67%, O 31%"}, {"frequency_cm-1": 188, "symmetry": "Bg", "allowed_in": "Raman", "gruneisen_parameter": 1.01, "slope_cm-1_per_GPa": 1.2, "kinetic_energy_and_motion": "Ho 74%, O 23%"}, {"frequency_cm-1": 190, "symmetry": "Ag", "allowed_in": "Raman", "gruneisen_parameter": 0.02, "slope_cm-1_per_GPa": 0.0, "kinetic_energy_and_motion": "Ho 56%, O 43%"}, {"frequency_cm-1": 193, "symmetry": "Au", "allowed_in": "infrared", "gruneisen_parameter": 1.87, "slope_cm-1_per_GPa": 2.4, "kinetic_energy_and_motion": "O 74%, Si 20%; shifts SiO₄ groups"}, {"frequency_cm-1": 193, "symmetry": "Bu", "allowed_in": "infrared", "gruneisen_parameter": 0.77, "slope_cm-1_per_GPa": 1.0, "kinetic_energy_and_motion": "Ho 73%, O 23%"}, {"frequency_cm-1": 203, "symmetry": "Bu", "allowed_in": "infrared", "gruneisen_parameter": 1.99, "slope_cm-1_per_GPa": 2.7, "kinetic_energy_and_motion": "O 52%, Ho 41%"}, {"frequency_cm-1": 212, "symmetry": "Bu", "allowed_in": "infrared", "gruneisen_parameter": 1.47, "slope_cm-1_per_GPa": 2.0, "kinetic_energy_and_motion": "O 66%, Ho 22%"}, {"frequency_cm-1": 220, "symmetry": "Ag", "allowed_in": "Raman", "gruneisen_parameter": 2.13, "slope_cm-1_per_GPa": 3.1, "kinetic_energy_and_motion": "O 82%, Si 16%; stretches Ho–O"}, {"frequency_cm-1": 221, "symmetry": "Bg", "allowed_in": "Raman", "gruneisen_parameter": 0.84, "slope_cm-1_per_GPa": 1.2, "kinetic_energy_and_motion": "Ho 60%, O 35%"}, {"frequency_cm-1": 231, "symmetry": "Bg", "allowed_in": "Raman", "gruneisen_parameter": 1.84, "slope_cm-1_per_GPa": 2.8, "kinetic_energy_and_motion": "O 62%, Si 19%, Ho 19%; shifts SiO₄ groups"}, {"frequency_cm-1": 238, "symmetry": "Au", "allowed_in": "infrared", "gruneisen_parameter": 1.77, "slope_cm-1_per_GPa": 2.8, "kinetic_energy_and_motion": "O 69%, Ho 18%; stretches Ho–O"}, {"frequency_cm-1": 242, "symmetry": "Bu", "allowed_in": "infrared", "gruneisen_parameter": 0.99, "slope_cm-1_per_GPa": 1.6, "kinetic_energy_and_motion": "O 76%, Ho 18%"}, {"frequency_cm-1": 251, "symmetry": "Ag", "allowed_in": "Raman", "gruneisen_parameter": 1.42, "slope_cm-1_per_GPa": 2.4, "kinetic_energy_and_motion": "O 76%, Si 16%; stretches Ho–O"}, {"frequency_cm-1": 259, "symmetry": "Ag", "allowed_in": "Raman", "gruneisen_parameter": 1.09, "slope_cm-1_per_GPa": 1.9, "kinetic_energy_and_motion": "O 81%; stretches Ho–O"}, {"frequency_cm-1": 259, "symmetry": "Bu", "allowed_in": "infrared", "gruneisen_parameter": 0.78, "slope_cm-1_per_GPa": 1.3, "kinetic_energy_and_motion": "O 86%; stretches Ho–O"}, {"frequency_cm-1": 260, "symmetry": "Au", "allowed_in": "infrared", "gruneisen_parameter": 1.26, "slope_cm-1_per_GPa": 2.2, "kinetic_energy_and_motion": "O 82%; stretches Ho–O"}, {"frequency_cm-1": 267, "symmetry": "Bu", "allowed_in": "infrared", "gruneisen_parameter": 1.52, "slope_cm-1_per_GPa": 2.7, "kinetic_energy_and_motion": "O 86%; stretches Ho–O"}, {"frequency_cm-1": 274, "symmetry": "Bg", "allowed_in": "Raman", "gruneisen_parameter": 0.92, "slope_cm-1_per_GPa": 1.6, "kinetic_energy_and_motion": "O 82%, Ho 16%; turns SiO₄ groups"}, {"frequency_cm-1": 290, "symmetry": "Au", "allowed_in": "infrared", "gruneisen_parameter": 1.52, "slope_cm-1_per_GPa": 2.9, "kinetic_energy_and_motion": "O 85%"}, {"frequency_cm-1": 291, "symmetry": "Bg", "allowed_in": "Raman", "gruneisen_parameter": 1.57, "slope_cm-1_per_GPa": 3.0, "kinetic_energy_and_motion": "O 67%, Si 20%; shifts SiO₄ groups"}, {"frequency_cm-1": 295, "symmetry": "Ag", "allowed_in": "Raman", "gruneisen_parameter": 1.68, "slope_cm-1_per_GPa": 3.3, "kinetic_energy_and_motion": "O 73%, Si 24%; shifts SiO₄ groups"}, {"frequency_cm-1": 304, "symmetry": "Au", "allowed_in": "infrared", "gruneisen_parameter": 1.48, "slope_cm-1_per_GPa": 3.0, "kinetic_energy_and_motion": "O 84%; turns SiO₄ groups"}, {"frequency_cm-1": 304, "symmetry": "Bg", "allowed_in": "Raman", "gruneisen_parameter": 1.52, "slope_cm-1_per_GPa": 3.0, "kinetic_energy_and_motion": "O 85%"}, {"frequency_cm-1": 305, "symmetry": "Bu", "allowed_in": "infrared", "gruneisen_parameter": 1.36, "slope_cm-1_per_GPa": 2.7, "kinetic_energy_and_motion": "O 89%; turns SiO₄ groups"}, {"frequency_cm-1": 330, "symmetry": "Ag", "allowed_in": "Raman", "gruneisen_parameter": 1.46, "slope_cm-1_per_GPa": 3.2, "kinetic_energy_and_motion": "O 84%"}, {"frequency_cm-1": 350, "symmetry": "Ag", "allowed_in": "Raman", "gruneisen_parameter": 0.79, "slope_cm-1_per_GPa": 1.8, "kinetic_energy_and_motion": "O 94%"}, {"frequency_cm-1": 353, "symmetry": "Au", "allowed_in": "infrared", "gruneisen_parameter": 0.84, "slope_cm-1_per_GPa": 2.0, "kinetic_energy_and_motion": "O 96%; stretches Ho–O"}, {"frequency_cm-1": 370, "symmetry": "Bu", "allowed_in": "infrared", "gruneisen_parameter": 1.1, "slope_cm-1_per_GPa": 2.7, "kinetic_energy_and_motion": "O 95%; stretches Ho–O"}, {"frequency_cm-1": 372, "symmetry": "Bg", "allowed_in": "Raman", "gruneisen_parameter": 1.3, "slope_cm-1_per_GPa": 3.2, "kinetic_energy_and_motion": "O 91%; stretches Ho–O"}, {"frequency_cm-1": 380, "symmetry": "Bu", "allowed_in": "infrared", "gruneisen_parameter": 0.76, "slope_cm-1_per_GPa": 1.9, "kinetic_energy_and_motion": "O 87%; stretches Ho–O"}, {"frequency_cm-1": 385, "symmetry": "Bg", "allowed_in": "Raman", "gruneisen_parameter": 0.77, "slope_cm-1_per_GPa": 1.9, "kinetic_energy_and_motion": "O 96%; stretches Ho–O"}, {"frequency_cm-1": 389, "symmetry": "Au", "allowed_in": "infrared", "gruneisen_parameter": 0.92, "slope_cm-1_per_GPa": 2.4, "kinetic_energy_and_motion": "O 93%; stretches Ho–O"}, {"frequency_cm-1": 389, "symmetry": "Ag", "allowed_in": "Raman", "gruneisen_parameter": 1.03, "slope_cm-1_per_GPa": 2.6, "kinetic_energy_and_motion": "O 88%; stretches Ho–O"}, {"frequency_cm-1": 412, "symmetry": "Ag", "allowed_in": "Raman", "gruneisen_parameter": 0.88, "slope_cm-1_per_GPa": 2.4, "kinetic_energy_and_motion": "O 97%; bends SiO₄ groups"}, {"frequency_cm-1": 424, "symmetry": "Au", "allowed_in": "infrared", "gruneisen_parameter": 0.77, "slope_cm-1_per_GPa": 2.2, "kinetic_energy_and_motion": "O 90%; bends SiO₄ groups"}, {"frequency_cm-1": 433, "symmetry": "Bg", "allowed_in": "Raman", "gruneisen_parameter": 0.92, "slope_cm-1_per_GPa": 2.6, "kinetic_energy_and_motion": "O 98%; stretches Ho–O"}, {"frequency_cm-1": 439, "symmetry": "Bu", "allowed_in": "infrared", "gruneisen_parameter": 0.8, "slope_cm-1_per_GPa": 2.3, "kinetic_energy_and_motion": "O 87%; stretches Ho–O"}, {"frequency_cm-1": 445, "symmetry": "Ag", "allowed_in": "Raman", "gruneisen_parameter": 0.79, "slope_cm-1_per_GPa": 2.3, "kinetic_energy_and_motion": "O 92%; stretches Ho–O"}, {"frequency_cm-1": 465, "symmetry": "Ag", "allowed_in": "Raman", "gruneisen_parameter": 0.49, "slope_cm-1_per_GPa": 1.5, "kinetic_energy_and_motion": "O 81%, Si 18%; bends SiO₄ groups"}, {"frequency_cm-1": 466, "symmetry": "Bg", "allowed_in": "Raman", "gruneisen_parameter": 0.84, "slope_cm-1_per_GPa": 2.6, "kinetic_energy_and_motion": "O 94%; stretches Ho–O"}, {"frequency_cm-1": 468, "symmetry": "Bu", "allowed_in": "infrared", "gruneisen_parameter": 0.76, "slope_cm-1_per_GPa": 2.3, "kinetic_energy_and_motion": "O 82%, Si 17%; bends SiO₄ groups"}, {"frequency_cm-1": 472, "symmetry": "Au", "allowed_in": "infrared", "gruneisen_parameter": 0.87, "slope_cm-1_per_GPa": 2.7, "kinetic_energy_and_motion": "O 95%; bends SiO₄ groups"}, {"frequency_cm-1": 476, "symmetry": "Bu", "allowed_in": "infrared", "gruneisen_parameter": 0.68, "slope_cm-1_per_GPa": 2.1, "kinetic_energy_and_motion": "O 84%, Si 15%; bends SiO₄ groups"}, {"frequency_cm-1": 491, "symmetry": "Au", "allowed_in": "infrared", "gruneisen_parameter": 0.47, "slope_cm-1_per_GPa": 1.5, "kinetic_energy_and_motion": "O 76%, Si 23%; bends SiO₄ groups"}, {"frequency_cm-1": 493, "symmetry": "Au", "allowed_in": "infrared", "gruneisen_parameter": 0.34, "slope_cm-1_per_GPa": 1.1, "kinetic_energy_and_motion": "O 81%, Si 19%; bends SiO₄ groups"}, {"frequency_cm-1": 495, "symmetry": "Bu", "allowed_in": "infrared", "gruneisen_parameter": 0.71, "slope_cm-1_per_GPa": 2.3, "kinetic_energy_and_motion": "O 88%; bends SiO₄ groups"}, {"frequency_cm-1": 510, "symmetry": "Bg", "allowed_in": "Raman", "gruneisen_parameter": 0.6, "slope_cm-1_per_GPa": 2.0, "kinetic_energy_and_motion": "O 80%, Si 19%; bends SiO₄ groups"}, {"frequency_cm-1": 513, "symmetry": "Ag", "allowed_in": "Raman", "gruneisen_parameter": 0.96, "slope_cm-1_per_GPa": 3.2, "kinetic_energy_and_motion": "O 90%; stretches Ho–O"}, {"frequency_cm-1": 531, "symmetry": "Bg", "allowed_in": "Raman", "gruneisen_parameter": 0.54, "slope_cm-1_per_GPa": 1.9, "kinetic_energy_and_motion": "O 74%, Si 25%; bends SiO₄ groups"}, {"frequency_cm-1": 539, "symmetry": "Bu", "allowed_in": "infrared", "gruneisen_parameter": 0.56, "slope_cm-1_per_GPa": 2.0, "kinetic_energy_and_motion": "O 75%, Si 23%; bends SiO₄ groups"}, {"frequency_cm-1": 556, "symmetry": "Ag", "allowed_in": "Raman", "gruneisen_parameter": 0.54, "slope_cm-1_per_GPa": 2.0, "kinetic_energy_and_motion": "O 77%, Si 22%; bends SiO₄ groups"}, {"frequency_cm-1": 558, "symmetry": "Au", "allowed_in": "infrared", "gruneisen_parameter": 0.58, "slope_cm-1_per_GPa": 2.1, "kinetic_energy_and_motion": "O 73%, Si 26%; bends SiO₄ groups"}, {"frequency_cm-1": 559, "symmetry": "Bg", "allowed_in": "Raman", "gruneisen_parameter": 0.5, "slope_cm-1_per_GPa": 1.9, "kinetic_energy_and_motion": "O 78%, Si 21%; bends SiO₄ groups"}, {"frequency_cm-1": 571, "symmetry": "Ag", "allowed_in": "Raman", "gruneisen_parameter": 0.59, "slope_cm-1_per_GPa": 2.2, "kinetic_energy_and_motion": "O 86%; bends SiO₄ groups"}, {"frequency_cm-1": 577, "symmetry": "Au", "allowed_in": "infrared", "gruneisen_parameter": 0.67, "slope_cm-1_per_GPa": 2.5, "kinetic_energy_and_motion": "O 90%; bends SiO₄ groups"}, {"frequency_cm-1": 581, "symmetry": "Bu", "allowed_in": "infrared", "gruneisen_parameter": 0.64, "slope_cm-1_per_GPa": 2.5, "kinetic_energy_and_motion": "O 82%, Si 17%; bends SiO₄ groups"}, {"frequency_cm-1": 597, "symmetry": "Bg", "allowed_in": "Raman", "gruneisen_parameter": 0.66, "slope_cm-1_per_GPa": 2.6, "kinetic_energy_and_motion": "O 86%; stretches Ho–O"}, {"frequency_cm-1": 836, "symmetry": "Au", "allowed_in": "infrared", "gruneisen_parameter": 1.07, "slope_cm-1_per_GPa": 5.9, "kinetic_energy_and_motion": "O 70%, Si 30%; stretches Si–O antisymmetrically"}, {"frequency_cm-1": 842, "symmetry": "Bu", "allowed_in": "infrared", "gruneisen_parameter": 1.09, "slope_cm-1_per_GPa": 6.0, "kinetic_energy_and_motion": "O 70%, Si 30%; stretches Si–O antisymmetrically"}, {"frequency_cm-1": 846, "symmetry": "Ag", "allowed_in": "Raman", "gruneisen_parameter": 1.1, "slope_cm-1_per_GPa": 6.1, "kinetic_energy_and_motion": "O 66%, Si 34%; stretches Si–O antisymmetrically"}, {"frequency_cm-1": 854, "symmetry": "Bg", "allowed_in": "Raman", "gruneisen_parameter": 1.04, "slope_cm-1_per_GPa": 5.8, "kinetic_energy_and_motion": "O 69%, Si 31%; stretches Si–O antisymmetrically"}, {"frequency_cm-1": 871, "symmetry": "Bu", "allowed_in": "infrared", "gruneisen_parameter": 0.99, "slope_cm-1_per_GPa": 5.7, "kinetic_energy_and_motion": "O 82%, Si 18%; stretches Si–O"}, {"frequency_cm-1": 876, "symmetry": "Bg", "allowed_in": "Raman", "gruneisen_parameter": 0.94, "slope_cm-1_per_GPa": 5.4, "kinetic_energy_and_motion": "O 88%; stretches Si–O"}, {"frequency_cm-1": 883, "symmetry": "Au", "allowed_in": "infrared", "gruneisen_parameter": 0.95, "slope_cm-1_per_GPa": 5.5, "kinetic_energy_and_motion": "O 84%, Si 16%; stretches Si–O"}, {"frequency_cm-1": 884, "symmetry": "Ag", "allowed_in": "Raman", "gruneisen_parameter": 0.94, "slope_cm-1_per_GPa": 5.5, "kinetic_energy_and_motion": "O 91%; stretches Si–O"}, {"frequency_cm-1": 925, "symmetry": "Bg", "allowed_in": "Raman", "gruneisen_parameter": 0.98, "slope_cm-1_per_GPa": 6.0, "kinetic_energy_and_motion": "O 66%, Si 34%; stretches Si–O antisymmetrically"}, {"frequency_cm-1": 932, "symmetry": "Bu", "allowed_in": "infrared", "gruneisen_parameter": 0.96, "slope_cm-1_per_GPa": 5.9, "kinetic_energy_and_motion": "O 73%, Si 27%; stretches Si–O"}, {"frequency_cm-1": 936, "symmetry": "Au", "allowed_in": "infrared", "gruneisen_parameter": 0.94, "slope_cm-1_per_GPa": 5.8, "kinetic_energy_and_motion": "O 68%, Si 32%; stretches Si–O antisymmetrically"}, {"frequency_cm-1": 962, "symmetry": "Ag", "allowed_in": "Raman", "gruneisen_parameter": 0.93, "slope_cm-1_per_GPa": 5.9, "kinetic_energy_and_motion": "O 62%, Si 38%; stretches Si–O antisymmetrically"}, {"frequency_cm-1": 1007, "symmetry": "Au", "allowed_in": "infrared", "gruneisen_parameter": 1.12, "slope_cm-1_per_GPa": 7.4, "kinetic_energy_and_motion": "O 59%, Si 41%; stretches Si–O antisymmetrically"}, {"frequency_cm-1": 1021, "symmetry": "Ag", "allowed_in": "Raman", "gruneisen_parameter": 1.08, "slope_cm-1_per_GPa": 7.3, "kinetic_energy_and_motion": "O 61%, Si 39%; stretches Si–O antisymmetrically"}, {"frequency_cm-1": 1037, "symmetry": "Bu", "allowed_in": "infrared", "gruneisen_parameter": 1.06, "slope_cm-1_per_GPa": 7.2, "kinetic_energy_and_motion": "O 58%, Si 42%; stretches Si–O antisymmetrically"}, {"frequency_cm-1": 1049, "symmetry": "Bg", "allowed_in": "Raman", "gruneisen_parameter": 1.07, "slope_cm-1_per_GPa": 7.4, "kinetic_energy_and_motion": "O 61%, Si 39%; stretches Si–O antisymmetrically"}], "bulk_modulus_GPa": 152, "percent_change_of_axes_for_1_percent_of_volume": {"a": 0.41, "b": 0.19, "c": 0.34}}, "ground_state": {"method": "r²SCAN", "program": "our DFT code", "energy_above_hull_meV_per_atom": 11, "magnetic_order_without_4f_moments": "none"}, "notes_on_the_results": {"notes": ["A separate calculation of its harmonic spectrum, by frozen waves, found no imaginary mode at its own wavevectors.", "The remaining notes are on the crystal's structure and ground state.", "The crystal lies 11 meV per atom above another structure of this formula, one built by analogy with a form of Dy₂SiO₅, in space group C2/c."]}, "run_times": {"this_property": ["Our DFT code, r²SCAN relaxation in a fixed cell, 9 runs (32 atoms, 96 k-points): from 30 s to 50 s (both of those: 5 steps) on 16 vCPUs, summing to 6.0 min.", "Our DFT code, r²SCAN DFPT Γ-point phonons with their ground state, 3 runs (32 atoms, 24 k-points): 11 to 19 min each on 16 vCPUs (Intel Xeon), summing to 44 min.", "Together these used 13 vCPU-hours."]}}